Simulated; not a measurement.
{"step": "CH2CH* → C2H2* + H*", "face": "IrSi(011)", "about": "Part of a network of reactions for the thermal atomic layer deposition of IrSi on itself. The slab was cut from the crystal at rev-vdW-DF2's lattice (a = 5.556, b = 3.295, c = 6.265 Å), and is 7.4 Å thick, with its lowest 50% of atoms held and Si outermost. In rev-vdW-DF2 it had the lowest surface energy, by only 1 to 3%, of 38 endings of 9 low-index faces that aren't polar, each in its smallest cell, at chemical potentials midway between those of the film's equilibria with its two neighbouring solids. In rev-vdW-DF2's tests of this slab with Cl, CO and an adatom, a finer k-mesh than the energies' moved an energy of adsorption by up to 0.03 eV (1.6%), and more held layers by 0.07 eV (4.1%), where the percentages are of those energies' mean size.", "method": "Plane-wave PAW DFT in our DFT code. rev-vdW-DF2 made the structures and vibrations, from starts that learned potentials proposed, and r²SCAN+rVV10, optB88-vdW and RPBE are single points on those structures. optB88-vdW is close kin to rev-vdW-DF2, so their agreement shows little, and RPBE has no dispersion, so it binds large fragments too weakly. A star marks what is adsorbed. Each fragment is alone in its cell on a clean face, where a film that grows is crowded and rough. Energies are electronic, with no zero-point energy unless they say so. The slab is Ir48Si48, with its lowest 48 atoms held, in a cell of 1.57 nm² by 25 Å, with a dipole correction. Its k-mesh is 2×2 shifted for structures and 2×2 shifted for energies, which are extrapolated from a Gaussian smearing of 0.2 eV. Each energy had a search for lower electronic states. rev-vdW-DF2's also tested for a magnet, and the other methods have spin only where it found one. Wavenumbers are with the slab held still, so by the reduced mass the stretch of a bond to one of its atoms is too low, by up to about half where that atom is much the lighter. Reactants and products are each at their lowest found, and apart, from runs that aren't among those timed here. Atoms count as bonded within 1.22 times the sum of their covalent radii plus 0.1 Å, and hollows of different stacking aren't told apart.", "search": "The learned potential PET-MAD began 18 scans and 40 guesses with the bonds half made, and refined the lowest, which it also tried at 24 other places. Another learned potential climbed from 32 copies of the lowest tops. DFT tried 2 of the lowest paths, and a lower one may exist. Moves between sites and conformers are taken to be faster than the step. One calculator jumped between all these structures, which is the likely cause of any warning on its trajectory's energy.", "known_errors": ["Against 15 barriers of small molecules on Ru, Rh, Ir and NiAl, derived from measurements (three are those of functionals that match molecular beams, one of them RPBE), the mean absolute error was 0.41 eV (46% of the mean size) in rev-vdW-DF2, 0.50 (55%) in r²SCAN+rVV10, 0.35 (39%) in optB88-vdW and 0.16 (18%) in RPBE. On average rev-vdW-DF2 put the 7 from the gas 0.56 eV (77%) too low, the 5 splittings on the surface 0.29 eV (31%) too low and the 3 recombinations 0.28 eV (22%) too high. In rev-vdW-DF2, 29 differences between them of over 0.2 eV (0.87 on average) were 58% off, and 86% had the right sign. So rev-vdW-DF2 missed our pass mark (0.2 eV and 25%, with differences under 50% off and 85% right in sign). RPBE met it. Trends between faces are barely tested. No measured case had a halogen, a precursor or a large ligand, or was on Mo or a silicide.", "A random 162 steps were searched again on PET-MAD alone, about three times as hard and from another seed. In rev-vdW-DF2 its top was over 0.1 eV lower (about 14% of a typical barrier) in 24, and that much higher in 11. Only 10 of the lower ones were converged saddles that lead to the products, and those were at most 0.5 eV lower.", "As a test of the program alone, VASP made r²SCAN+rVV10 single points on the same structures for 1099 steps of smaller fragments without spin. Its barriers differed from our DFT code's by a mean 0.004 eV (0.6% of their mean size), and by at most 0.03."], "outcome": "The top is a saddle that was converged on DFT's forces, with a negative curvature along its mode. DFT relaxations from its two sides gave the structures before and after it. Those could stop at 0.05 eV/Å, so either may be a shelf and no true minimum.", "top_above_the_reactants_eV": {"rev-vdW-DF2": 1.05, "r²SCAN+rVV10": 1.01, "optB88-vdW": 1.18, "RPBE": 1.17, "range": "0.17 eV, 15% of their mean size (0.17 eV without RPBE)"}, "reaction_energy_eV": {"rev-vdW-DF2": 0.19, "r²SCAN+rVV10": 0.09, "optB88-vdW": 0.23, "RPBE": 0.33, "range": "0.24 eV, 114% of their mean size (0.14 eV without RPBE)", "signs": "agree"}, "rates": {"about": "By transition-state theory, at kT/h over the highest in free energy of the top and the two sides, with no tunnelling, diffusion or count of equivalent paths. Where two fragments meet, a constant is per site, and is to be multiplied by both coverages. The adsorbate's atoms vibrate harmonically on a rigid slab, with imaginary modes and those under 50 cm⁻¹ raised to that, which understates the entropy of what is loosely bound.", "°C": [200, 300, 400], "forward": {"rev-vdW-DF2_zero_point_change_to_the_top_eV": -0.14, "rev-vdW-DF2_prefactor_over_the_top_at_300_°C_per_s": "6.6e+12", "log10_rate_constant_per_s": {"rev-vdW-DF2": [3.0, 4.8, 6.0], "r²SCAN+rVV10": [3.5, 5.2, 6.4], "optB88-vdW": [1.7, 3.7, 5.1], "RPBE": [1.7, 3.7, 5.1], "range": [1.8, 1.5, 1.3], "range_without_RPBE": [1.8, 1.5, 1.3]}}, "backward": {"rev-vdW-DF2_zero_point_change_to_the_top_eV": -0.04, "rev-vdW-DF2_prefactor_over_the_top_at_300_°C_per_s": "6.6e+12", "log10_rate_constant_per_s": {"rev-vdW-DF2": [4.1, 5.6, 6.7], "r²SCAN+rVV10": [3.4, 5.1, 6.3], "optB88-vdW": [3.1, 4.8, 6.1], "RPBE": [4.2, 5.7, 6.8], "range": [1.1, 0.9, 0.7], "range_without_RPBE": [1.0, 0.8, 0.6]}}}, "in_rev-vdW-DF2": {"apart": {"CH2CH*": "C to 1 Ir and 1 Si; C to 1 Si", "C2H2*": "C to 1 Ir and 1 Si (×2)", "H*": "H to 1 Ir"}, "along_the_path": {"before": {"eV_against_the_top_on_the_structures_mesh": -1.06, "parting_C3–H5_Å": 1.1, "bonded": "C to 1 Ir and 1 Si; C to 1 Si"}, "top": {"eV_against_the_top_on_the_structures_mesh": 0.0, "parting_C3–H5_Å": 1.6, "bonded": "C to 1 Ir and 1 Si (×2); H to 1 Ir"}, "after": {"eV_against_the_top_on_the_structures_mesh": -0.35, "parting_C3–H5_Å": 2.46, "bonded": "C to 1 Ir and 1 Si (×2); H to 2 Ir"}}, "at_the_top": {"bonds_to_the_slab_Å": {"C1–Si(s)": [1.86], "C1–Ir(s)": [2.21], "C3–Si(s)": [1.87], "C3–Ir(s)": [2.35], "H5–Ir(s)": [1.65]}, "own_bonds_Å": {"C1–H2": 1.1, "C1–C3": 1.51, "C3–H4": 1.1}, "bader_charge_e": -1.37, "bader_charges_e": {"C1": -0.78, "H2": 0.06, "C3": -0.72, "H4": 0.07, "H5": 0.01}, "work_function_eV": {"clean": 4.95, "with_it": 4.7}, "d_band_centre_of_the_bonded_atoms_when_clean_eV": -2.11, "largest_move_of_a_slab_atom_Å": 0.26, "wavenumbers_cm-1": "674i 241 398 414 555 639 670 783 918 947 1084 1129 1947 2973 3018", "structure_Å": "C1 0.00 0.00 1.20; H2 -0.69 0.31 1.99; C3 0.67 -1.35 1.29; H4 1.18 -1.66 2.22; H5 2.17 -1.17 0.77; Ir(s) -0.97 -0.24 -0.77; Si(s) 1.04 1.08 0.10; Ir(s) 1.70 -1.20 -0.81; Si(s) -0.31 -2.44 0.14"}}, "run_times": ["a search for a fragment's poses with the learned potential PET-MAD (101 atoms): 170 s on 16 vCPUs (Intel Xeon).", "a search for a step's saddles with the learned potential PET-MAD (101 atoms): 508 s on 16 vCPUs (AMD EPYC).", "rev-vdW-DF2 search for a saddle and its ends in our DFT code, with the learned potential PET-MAD choosing the steps (101 atoms): 1,718 s on 16 vCPUs (Intel Xeon).", "rev-vdW-DF2 relaxation of a slab in our DFT code (96 atoms): 55 s on 16 vCPUs (AMD EPYC).", "rev-vdW-DF2 single point on a slab in our DFT code, with a search for lower electronic states, 3 runs (96 to 101 atoms): 29 to 1,031 s each on 16 vCPUs (AMD EPYC, Intel Xeon).", "r²SCAN+rVV10 single point on a slab in our DFT code, with a search for lower electronic states, 2 runs (96 to 101 atoms): 116 to 130 s each on 16 vCPUs (AMD EPYC).", "optB88-vdW single point on a slab in our DFT code, with a search for lower electronic states, 2 runs (96 to 101 atoms): 31 to 145 s each on 16 vCPUs (AMD EPYC, Intel Xeon).", "RPBE single point on a slab in our DFT code, with a search for lower electronic states, 2 runs (96 to 101 atoms): 21 to 35 s each on 16 vCPUs (AMD EPYC).", "searches for saddles and their ends with a learned potential, and not DFT (101 atoms): 23 s on one shared H100.", "rev-vdW-DF2 force constants of an adsorbate by finite differences in our DFT code (101 atoms): 2,261 s on 16 vCPUs (Intel Xeon)."]}